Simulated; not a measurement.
{"formula": "MnCr3Te8", "space_group": "R-3m", "property": "band gap", "method": {"name": "HSE06, without phonons or spin–orbit coupling", "program": "dft", "known_error": "In our tests HSE06 left no gap in two magnets that are measured to have one of about 1 eV or more."}, "notes": ["The calculation keeps the crystal's symmetry, so it could miss a gap that needs orbitals or charges to order, or atoms to pair.", "The remaining notes are on the crystal's structure and ground state.", "r²SCAN+rVV10 can give a metal moments that are too large, or that the real one lacks, and can choose the wrong order."], "values": {"band_gap_eV": 0.0}, "structure": {"cell": {"a": 7.603, "c": 19.224}, "sites": [["Mn", "3a", 0, 0, 0], ["Cr", "9e", 0.5, 0, 0], ["Te", "6c", 0, 0, 0.2514], ["Te", "18h", 0.1663, 0.8337, 0.0814]], "relaxed_in": "r²SCAN+rVV10", "starting_structure": "a calculated one from the Alexandria database"}, "ground_state": {"method": "r²SCAN+rVV10", "program": "dft", "energy_above_hull_meV_per_atom": 20, "band_gap_eV": 0.0, "band_gap_with_spin_orbit_eV": 0.0, "magnetic_order": "ferromagnetic"}, "notes_on_the_results": {"notes": ["Neither spin has a gap at the Fermi level in HSE06.", "The remaining notes are on the crystal's structure and ground state.", "The crystal's relaxation began in space group C2/m with 12 atoms in the primitive cell, and ended within 0.03 Å of the higher symmetry of space group R-3m."]}, "run_times": {"this_property": ["HSE06 single point with band energies (12 atoms, 48 k-points, bands at 9 k-points, spin-polarised): 88 s on 16 vCPUs (AMD EPYC).", "HSE06 single point with band energies (12 atoms, 48 k-points, bands at 9 k-points, spin-polarised): 78 s on 32 vCPUs (AMD EPYC).", "PBEsol+U single point, 6 runs (12 atoms, 2×2×2 k-mesh, spin-polarised): 10 to 16 s each on 4 vCPUs (AMD EPYC), summing to 80 s.", "PBEsol+U search for the lowest filling of the orbitals (12 atoms, 2×2×2 k-mesh, spin-polarised, light settings): 2.1 min on 4 vCPUs (AMD EPYC).", "Together these used 79 vCPU-minutes."]}}